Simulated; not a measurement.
{"formula": "HfPd4Zn2Sn", "space_group": "P4/mmm", "property": "Bader charges", "method": {"name": "r²SCAN, with Bader's analysis of the density", "program": "our DFT code", "known_error": "In our tests on over 100 crystals, our DFT code's and VASP's mean charges of an element differed by 0.01 e in the median, and by about 0.3 e at most, in perchlorates, where our DFT code's match a calculation with all the electrons."}, "notes": ["A Bader charge is not an oxidation state: in a salt it's usually smaller, and in an alloy it also counts how the atoms share the space.", "Our own script averages the atoms' charges, and gives any maximum of the density on a bond between two like atoms of a non-metal or metalloid to those atoms.", "Electrons between the atoms, as in an electride, count as an atom's unless the density has a maximum there.", "The values leave out spin–orbit coupling."], "structure": {"cell": {"a": 4.547, "c": 6.193}, "sites": [["Hf", "1a", 0, 0, 0], ["Pd", "4i", 0, 0.5, 0.2525], ["Zn", "1b", 0, 0, 0.5], ["Zn", "1c", 0.5, 0.5, 0], ["Sn", "1d", 0.5, 0.5, 0.5]], "relaxed_in": "r²SCAN", "starting_structure": "a calculated one from the Open Quantum Materials Database"}, "values": {"mean_charges_e": {"Hf": 1.81, "Pd": -0.78, "Zn": 0.32, "Sn": 0.65}, "mean_basin_volumes_Å3": {"Hf": 12.9, "Pd": 18.4, "Zn": 12.6, "Sn": 16.4}}, "ground_state": {"method": "r²SCAN", "program": "our DFT code", "energy_above_hull_meV_per_atom": 122, "magnetic_order": "none"}, "run_times": {"this_property": ["Our DFT code, r²SCAN single point with Bader charges (8 atoms, 720 k-points): 48 s on 4 vCPUs (Intel Xeon)."]}}